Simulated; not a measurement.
{"formula": "Cu3SnS4", "space_group": "P-43m", "property": "optical response and colour of a metal", "method": {"name": "r²SCAN", "program": "dft", "known_error": "In our tests on 21 metals, its reflectance near 633 nm missed the measured one by 4 percentage points in the median, but by 19 to 28 in copper, TiN and AuAl₂, and in an earlier test by 38 in VN."}, "notes": ["The spectrum is that of independent particles, without local fields or spin–orbit coupling. The free electrons' damping isn't calculated, but taken as 0.1 eV. The transitions between bands are smeared by 0.1 eV, and their lifetimes, which would smooth peaks and dips, are left out.", "A reflectance is a flat surface's at normal incidence, and the colour is that of its mirror reflection in daylight. They and ε are means over polarisations. The film is free-standing and has that mean ε, and the sunlight is AM1.5G. The sphere is far smaller than the wavelength, and a value for a range is a mean over photon energy.", "r²SCAN puts the filled d bands of Cu too high, so any transitions from them begin too low, in a true metal by some tenths of an eV.", "The lowest plasmon is taken as the first energy at which ε₁ rises through zero with an ε₂ under 2, or under 5 if that zero is sharp. The strongest peak of energy loss can lie far higher."], "values": {"unscreened_plasma_energy_of_free_electrons_eV": 2.96, "lowest_plasmon_eV": 1.26, "interband_onset_eV": null, "width_of_clear_window_above_plasmon_eV": 0.0, "reflectance_percent": {"450 nm": 21, "550 nm": 20, "633 nm": 18, "650 nm": 18}, "permittivity_at_633_nm": {"ε1": 5.0, "ε2": 2.6}, "interband_ε2": {"0.5 eV": 19, "0.75 eV": 4.1, "1 eV": 1.9, "1.25 eV": 1.1, "1.5 eV": 1.2, "2 eV": 2.5, "3 eV": 3.3, "5 eV": 6.7}, "colour_CIELAB": {"L*": 51, "a*": 0, "b*": -2, "C*": 2}, "sunlight_absorbed_by_an_opaque_piece_percent": 70, "daylight_through_a_10_nm_film_percent": 71, "absorption_of_a_small_sphere_in_water_um2_per_um3": {"400 to 700 nm": 8.3, "700 to 1350 nm": 16}, "mean_interband_ε2_from_800_to_2500_nm": 3.7}, "structure": {"cell": {"a": 5.356}, "sites": [["Cu", "3c", 0, 0.5, 0.5], ["Sn", "1a", 0, 0, 0], ["S", "4e", 0.2627, 0.2627, 0.2627]], "relaxed_in": "r²SCAN", "starting_structure": "a calculated one, made by putting other elements into a structure from the Materials Project or the Crystallography Open Database and relaxing it with the learned potential PET-OMat"}, "ground_state": {"method": "r²SCAN", "program": "dft", "energy_above_hull_meV_per_atom": 0, "magnetic_order": "none"}, "notes_on_the_results": {"notes": ["With the transitions between bands, the lowest plasmon lies at 1.26 eV, where the mean ε₁ rises through zero and ε₂, with the free electrons' part, is 1.5.", "Up to 8 eV, the mean ε₂ of the transitions between bands has local peaks of 3.9 at 3.2 eV and 8.3 at 5.5 eV. It is already over 1 at 0.3 eV, the lowest energy that is looked at, so no onset is given. It is over 1 at the plasmon, so no clear window, in which it would stay under 1, opens there.", "Between 0.5 and 5 eV, a small sphere of it in water absorbs with its most prominent peak at 1.07 eV, where its cross-section for each volume is 47 μm² per μm³ and ε is −3.2 + 2.4i. The sphere's plasmon needs ε₁ near −3.5 and a small ε₂."]}, "run_times": {"this_property": ["r²SCAN single point with independent-particle optics (8 atoms, 500 k-points, 93 bands, k·p interpolation between the k-points): 38 s on 4 vCPUs (AMD EPYC)."]}}